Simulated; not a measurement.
{"formula": "MgZn3S4", "space_group": "I-42m", "property": "point defect", "of": {"defect": "Al on Zn's site", "site": ["Zn", "2b", 0, 0, 0.5]}, "method": {"name": "r²SCAN supercell at one k-point, searched from several starting structures in PBEsol, corrected for its size, and set against HSE06's band edges", "program": "VASP 6.6.1, with our DFT code for the band edges and the permittivity, and pydefect 0.10.1 for the correction"}, "notes": ["Charges from +1 to −1 were calculated, in a supercell of 48 atoms whose images lie 10.2 Å apart. There, at one mean-value k-point, away from Γ, VASP relaxed twelve defect structures with PBEsol, and then, with r²SCAN, the best at each charge that the defect held. A relaxation stops, often at its first step in the second functional, once it is predicted to gain under 4 meV more in the first or 8 meV in the second, and that gain is counted. One that runs out of steps may have up to 50 meV left. The size correction (after Kumagai and Oba) uses a static permittivity of 7.9 to 8.0 by axis. Of two sites it is on the one that is lowest at a charge of +1, by 0.04 eV in PBEsol. Its other charges were started only there, and on another site its levels may differ.", "The remaining notes are on the crystal's structure and ground state.", "The gap in r²SCAN is typically 20 to 30% too narrow, by our tests."], "caution": "Some of these results are doubtful; see the notes after them.", "structure": {"cell": {"a": 5.459, "c": 10.907}, "sites": [["Mg", "2a", 0, 0, 0], ["Zn", "2b", 0, 0, 0.5], ["Zn", "4d", 0, 0.5, 0.25], ["S", "8i", 0.2423, 0.2423, 0.3718]], "relaxed_in": "r²SCAN", "starting_structure": "a calculated one from the Alexandria database"}, "values": {"host_band_gap_eV": 3.62, "stable_charges": [1, 0], "transition_levels": [{"charges": "+1/0", "above_valence_band_eV": 3.57, "below_conduction_band_eV": 0.05, "kind": "shallow donor"}], "formation_energy_with_fermi_level_at_valence_band_top_eV": {"+1": -2.25, "0": 1.32, "-1": 5.04}, "formation_energy_with_fermi_level_in_mid_gap_eV": -0.44, "growth_for_these_energies": {"favours_the_defect": "most", "chemical_potentials_from_elements_at_0_K_eV": {"Al": -0.28, "Zn": 0.0}, "in_equilibrium_with": ["the phases into which the crystal would decompose, in its place", "elemental Zn", "solid ZnS from the Materials Project", "solid ZnAl₂S₄ from the Materials Project"]}}, "ground_state": {"method": "r²SCAN", "program": "our DFT code", "energy_above_hull_meV_per_atom": 17, "magnetic_order": "none"}, "notes_on_the_results": {"notes": ["Aligned by the mean electrostatic potential, HSE06's valence-band top lies 0.46 eV below r²SCAN's, and its conduction-band bottom 0.16 eV above r²SCAN's, whose gap is 3.00 eV with the supercell's settings. Unless it is said below, a deep level stays put while those edges move, so its depth changes by that edge's shift.", "The level (+1/0) is shallow: no deeper state of its electron was found by a search that began in PBEsol, and a hydrogen-like model with a calculated band mass of 0.23 free-electron masses binds it by roughly 0.049 eV. No negative state was found to be stable in the gap (though the crossing (+1/−1) lies only 0.03 eV inside the conduction band).", "At a charge of +1, it has 4 S at 2.26 Å, where Zn had 4 S at 2.34 Å.", "At a charge of −1 it or the atoms near it can rearrange, but the best such structure that was found misses being stable by 0.11 eV where it comes nearest: it has 4 S at 2.31 to 2.58 Å and 1 Zn at 2.47 Å, where Zn had 4 S at 2.34 Å, and lies 0.6 Å off the site, and one Zn atom has moved 1.2 Å towards the defect's site.", "These energies put the crystal 17 meV per atom above its competing phases of other formulas, which is within the functional's error, so it is taken as level with them, which narrows the chemical potentials' range or fixes them.", "With the Fermi level less than 2.25 eV above the valence-band top its energy is below zero, so it would form until it had pushed the Fermi level back.", "Only the nearest neighbours are listed, so longer bonds may be left out. HSE06 often makes so wide a gap too narrow, by a few tenths of an eV or, in the widest, by over 2 eV, so levels may lie further from one edge or both than is given, and one just inside the true gap may be missed. The edges' error also passes into the formation energies of charged states, and of those with a shallow or localised carrier."], "on_the_method": {"known_error": "Twenty donors' levels were 0.15 eV from measured ones on average, but the seven deeper than 0.1 eV were 0.4 off and the worst 1.4; formation energies were 0.5 eV off for Schottky and Frenkel pairs, nearly all in halides, and a like calculation of neutral oxygen vacancies was 0.8 eV off."}}, "run_times": {"this_property": ["Our DFT code, r²SCAN single point (8 atoms, 75 k-points): 7 s on 4 vCPUs (AMD EPYC).", "Our DFT code, HSE06 single point (8 atoms, 75 k-points): 20 s on 16 vCPUs (AMD EPYC).", "Our DFT code, r²SCAN single point with band energies (8 atoms, 147 k-points, bands at 4 k-points): 10 s on 4 vCPUs (AMD EPYC).", "Our DFT code, r²SCAN DFPT Γ-point phonons, permittivity and Born charges with their ground state (8 atoms, 5×5×5 k-mesh, further k-points of its own for the field's response): 21 s on 16 vCPUs (AMD EPYC).", "pydefect, finite-size charge corrections, 14 runs: 2 to 3 s each on 4 vCPUs (Intel Xeon), summing to 31 s.", "Its runs, timed or not, include those on the perfect crystal, and any on an element, but not those behind its hull of competing phases."]}}